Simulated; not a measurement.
{"formula": "Hf2ZrNi4Bi4", "space_group": "I-42m", "property": "piezoelectric response", "method": {"name": "r²SCAN, from the Berry phases and stresses of strained cells, the Born charges and the vibrations at Γ, at 0 K", "program": "dft", "known_error": "In our tests of r²SCAN on three crystals like wurtzite, d₃₃ was 2 to 20% from the measured one, and a soft crystal's coefficients, or those whose electrons' and atoms' parts largely cancel, can be much further off."}, "notes": ["The coefficients are the independent ones of one domain, in Voigt's notation, with x along a and y in the plane of a and b. e is for a held strain, and d for a free crystal. Both change sign in the inverted crystal.", "The values leave out spin–orbit coupling."], "caution": "The crystal's structure or ground state is in some doubt; see the notes after the results.", "structure": {"cell": {"a": 6.191, "c": 12.17}, "sites": [["Hf", "4d", 0, 0.5, 0.25], ["Zr", "2a", 0, 0, 0], ["Ni", "8i", 0.2347, 0.2347, 0.1311], ["Bi", "4c", 0, 0.5, 0], ["Bi", "4e", 0, 0, 0.2686]], "relaxed_in": "r²SCAN", "starting_structure": "a calculated one from the Open Quantum Materials Database"}, "values": {"largest_longitudinal_e_C_per_m2": 0.14, "largest_longitudinal_d_pC_per_N": 1.2, "largest_shear_d_pC_per_N": 2.3, "size_of_hydrostatic_d_pC_per_N": 0.0, "largest_longitudinal_g_mV_m_per_N": 5.6, "largest_thickness_coupling_k2_percent": 0.0, "largest_shear_thickness_coupling_k2_percent": 0.1, "largest_clamped_film_e31f_C_per_m2": 0.14, "largest_harvesting_figure_GPa": 0.1, "e_C_per_m2": {"e14": -0.13, "e36": -0.1}, "d_pC_per_N": {"d14": -2.3, "d36": -1.6}, "elastic_constants_GPa": {"C11": 195, "C12": 65.1, "C13": 63.3, "C33": 188, "C44": 55.1, "C66": 59.2}}, "ground_state": {"method": "r²SCAN", "program": "dft", "energy_above_hull_meV_per_atom": 0, "magnetic_order": "none"}, "notes_on_the_results": {"notes": ["The longitudinal e is largest in size along (x, y, z) = (0.58, 0.58, 0.58), at −0.14 C/m². Of that, −0.02 comes from the electrons with the atoms held, and −0.12 from the atoms' shifts, to which the vibration at 200 cm⁻¹ (75% Ni and 15% Bi, by kinetic energy) gives −0.09.", "A plate's most nearly longitudinal thickness vibration has a coupling k² of under 0.1%, however the plate is cut. A shear thickness vibration's k² is up to 0.1%, with the normal along the lattice's [110]. Its motion is along (x, y, z) = (0.00, 0.00, 1.00), with an e of 0.13 C/m² in size and a stiffness at zero field of 55.1 GPa. The static permittivity along that normal is 24.6.", "In a film that its substrate holds in the plane, the transverse coefficient e₃₁,f, which is the charge on its faces for a stretch in the plane, is up to 0.14 C/m² in size, with the film's normal along (x, y, z) = (0.40, 0.81, 0.42). With that normal, e₃₁,f is +0.14 C/m² for a stretch along (x, y, z) = (−0.68, −0.04, 0.73), against +0.03 for one across that. Of the +0.14, +0.02 comes from the electrons with the atoms held, and +0.12 from the atoms' shifts, to which the vibration at 200 cm⁻¹ (75% Ni and 15% Bi, by kinetic energy) gives +0.13. The harvesting figure e₃₁,f²/ε is up to 0.10 GPa, with the normal along (x, y, z) = (0.40, 0.81, 0.42), where the film's relative permittivity is 24.5.", "In size, the largest longitudinal d is 1.2 pC/N, along (x, y, z) = (0.58, 0.58, 0.58). The largest voltage coefficient g of a plate with electrodes on its faces, which is d over the free crystal's permittivity, both along its normal, is 5.6 mV m/N, along (x, y, z) = (0.58, 0.58, 0.58). The largest shear coefficient of any cut is 2.3 pC/N in size, with the field along a, and the shear in the plane normal to the field. The crystal isn't polar, so an equal pressure on all sides gives no polarisation.", "The remaining notes are on the crystal's structure and ground state.", "Spin–orbit coupling narrows the gap in r²SCAN little, if at all. In our tests on such compounds of Pb, Bi or Po, that gap was typically 20 to 30% narrower than HSE06's, which may itself be too wide."]}, "run_times": {"this_property": ["r²SCAN DFPT Γ-point phonons, permittivity and Born charges with their ground state (11 atoms, 5×5×5 k-mesh, further k-points of its own for the field's response): 1.9 min on 16 vCPUs (Intel Xeon).", "r²SCAN single point with Berry-phase polarisation, 5 runs (11 atoms, 6×6×6 k-mesh): 37 s to 1.7 min each on 4 vCPUs (Intel Xeon), summing to 6.3 min.", "Together these used 55 vCPU-minutes."]}}